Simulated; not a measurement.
{"formula": "KZnScCl6", "space_group": "P-31c", "property": "Bader charges", "method": {"name": "r²SCAN+rVV10, with Bader's analysis of the density", "program": "our DFT code", "known_error": "In our tests on over 100 crystals, our DFT code's and VASP's mean charges of an element differed by 0.01 e in the median, and by about 0.3 e at most, in perchlorates, where our DFT code's match a calculation with all the electrons."}, "notes": ["A Bader charge is not an oxidation state: in a salt it's usually smaller, and in an alloy it also counts how the atoms share the space.", "Our own script averages the atoms' charges, and gives any maximum of the density on a bond between two like atoms of a non-metal or metalloid to those atoms.", "The remaining notes are on the crystal's structure and ground state.", "The gap of a halide in r²SCAN+rVV10 is typically 25 to 35% too narrow, by our tests."], "values": {"mean_charges_e": {"K": 0.88, "Zn": 1.24, "Sc": 2.03, "Cl": -0.69}, "mean_basin_volumes_Å3": {"K": 21.6, "Zn": 10.3, "Sc": 9.6, "Cl": 32.2}}, "structure": {"cell": {"a": 6.413, "c": 13.47}, "sites": [["K", "2b", 0, 0, 0], ["Zn", "2c", "1/3", "2/3", 0.25], ["Sc", "2d", "2/3", "1/3", 0.25], ["Cl", "12i", 0.0037, 0.3728, 0.1448]], "relaxed_in": "r²SCAN+rVV10", "starting_structure": "a calculated one from the Alexandria database"}, "ground_state": {"method": "r²SCAN+rVV10", "program": "our DFT code", "energy_above_hull_meV_per_atom": 15, "magnetic_order": "none"}, "notes_on_the_results": {"notes": ["The basins leave out 2% of the cell, where the density is under 0.001 electrons per bohr³."]}, "run_times": {"this_property": ["Our DFT code, r²SCAN+rVV10 single point with Bader charges (18 atoms, 108 k-points): 11 s on 16 vCPUs (Intel Xeon)."]}}